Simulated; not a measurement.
{"formula": "AuGaSe2", "space_group": "P4_2/m", "property": "Seebeck coefficient against doping and temperature", "of": {"carriers": "holes"}, "method": {"name": "Boltzmann equation at a constant relaxation time, on r²SCAN's bands with spin–orbit coupling and without rVV10", "program": "The DFT code and BoltzTraP2 26.3.1", "known_error": "In our only tests with gaps over 1 eV in r²SCAN, on three oxides and TiCoSb, whose gaps reach 2.2 eV, it fell short of all 14 measured coefficients, typically by a third."}, "notes": ["BoltzTraP2 interpolated the bands from 177 k-points that symmetry leaves distinct, and misses further points near the edges by about 2 meV.", "Each mass is that of one parabolic band with as many holes and the same conductivity or Seebeck coefficient.", "The values without an axis are for grains of all orientations side by side.", "While one sign of carrier conducts, the coefficient depends on how the relaxation time changes with energy, and not on its length. The second set of values has scattering in proportion to the density of states, which in doped crystals missed measurements by more, nearly always falling short, and sometimes had the wrong sign.", "The highest power factor is sought among the dopings of 10¹⁷ to 10²¹ per cm³ that give the coefficient the carriers' own sign, and leave the Fermi level within 0.5 eV of the gap.", "Doping only moves the Fermi level in the static crystal's bands, which is crude at 10²¹ per cm³. Phonon drag and polarons are left out, and whether the crystal can be so doped or so heated isn't calculated.", "The remaining notes are on the crystal's structure and ground state.", "The gap in r²SCAN+rVV10 is typically 20 to 30% too narrow, by our tests."], "caution": "The crystal's structure or ground state is in some doubt; see the notes after the results.", "values": {"net_doping_per_cm3": [1e+18, 1e+19, 1e+20, 1e+21], "seebeck_coefficient_microvolt_per_K": {"300 K": [518, 322, 144, 43], "600 K": [619, 421, 231, 84], "900 K": [685, 487, 293, 122]}, "seebeck_coefficient_with_scattering_by_density_of_states_microvolt_per_K": {"300 K": [458, 264, 93, -23], "600 K": [550, 352, 162, 2], "900 K": [612, 414, 218, 40]}, "seebeck_coefficient_by_axis_microvolt_per_K": {"a": {"300 K": [524, 328, 151, 53], "600 K": [631, 434, 244, 97], "900 K": [699, 501, 307, 136]}, "c": {"300 K": [512, 316, 137, 29], "600 K": [606, 408, 217, 66], "900 K": [668, 470, 276, 104]}}, "conductivity_over_relaxation_time_1e18_per_ohm_m_s": {"300 K": [0.038, 0.38, 3.5, 22], "600 K": [0.03, 0.29, 2.8, 17], "900 K": [0.02, 0.2, 1.9, 13]}, "conductivity_over_relaxation_time_by_axis_1e18_per_ohm_m_s": {"a": {"300 K": [0.027, 0.27, 2.6, 19], "600 K": [0.023, 0.23, 2.2, 15], "900 K": [0.016, 0.16, 1.6, 12]}, "c": {"300 K": [0.06, 0.6, 5.4, 27], "600 K": [0.043, 0.43, 4.0, 22], "900 K": [0.028, 0.27, 2.6, 16]}}, "fermi_level_below_the_valence_band_top_eV": {"300 K": [-0.09, -0.03, 0.05, 0.22], "600 K": [-0.25, -0.13, 0.0, 0.18], "900 K": [-0.44, -0.26, -0.08, 0.13]}, "conductivity_mass_in_electron_masses": {"300 K": [0.74, 0.75, 0.8, 1.3], "600 K": [0.95, 0.96, 1.0, 1.6], "900 K": [1.4, 1.4, 1.5, 2.1]}, "seebeck_mass_in_electron_masses": {"300 K": [1.2, 1.2, 1.2, 1.4], "600 K": [1.3, 1.3, 1.4, 1.5], "900 K": [1.5, 1.5, 1.5, 1.5]}, "highest_power_factor_over_relaxation_time_1e10_W_per_m_K2_s": {"300 K": 7.4, "600 K": 17, "900 K": 23}, "doping_at_that_power_factor_per_cm3": {"300 K": 1e+20, "600 K": 3e+20, "900 K": 4e+20}, "seebeck_coefficient_at_that_power_factor_microvolt_per_K": {"300 K": 137, "600 K": 159, "900 K": 177}, "gap_of_these_bands_eV": 2.09}, "structure": {"cell": {"a": 5.976, "c": 6.378}, "sites": [["Au", "2c", 0, 0.5, 0], ["Ga", "2e", 0, 0, 0.25], ["Se", "4j", 0.252, 0.1824, 0]], "relaxed_in": "r²SCAN+rVV10", "starting_structure": "a calculated one from the Open Quantum Materials Database"}, "ground_state": {"method": "r²SCAN+rVV10", "program": "dft", "energy_above_hull_meV_per_atom": 81, "magnetic_order": "none"}, "notes_on_the_results": {"notes": ["The bands have a gap of 2.09 eV, against a gap of 2.18 eV without spin–orbit coupling.", "Within 0.3 eV of their top, the valence bands have maxima at R (2 valleys), at X (2 valleys, 0.26 eV lower) and at M (one valley, 0.26 eV lower). Valleys with a barrier of under 15 meV between them count as one.", "The remaining notes are on the crystal's structure and ground state.", "Learned potentials relaxed some other structures of this formula and put them higher, and DFT didn't calculate them, so one may still be lower."]}, "run_times": {"this_property": ["r²SCAN single point, 2 runs (8 atoms): 8 s (36 k-points) and 14 s (200 k-points) on 4 vCPUs (AMD EPYC).", "r²SCAN single point with band energies, 4 runs (8 atoms, 36 k-points): from 9 s (bands at 15 k-points) to 13 s (bands at 33 k-points) on 4 vCPUs (AMD EPYC), summing to 42 s.", "r²SCAN+SOC single point with band energies, 3 runs (8 atoms, 36 k-points): from 15 s (bands at 35 k-points) to 31 s (bands at 120 k-points) on 16 vCPUs (Intel Xeon), summing to 66 s.", "BoltzTraP2, band interpolation and Boltzmann transport (8 atoms, 10 bands, 177 irreducible k-points): 3 s on 4 vCPUs (AMD EPYC).", "BoltzTraP2, band interpolation and search for valleys (8 atoms, 10 bands, 177 irreducible k-points): 2 s on 4 vCPUs (AMD EPYC).", "Together these used 22 vCPU-minutes."]}}